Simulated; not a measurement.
{"formula": "Sc2H", "space_group": "Pna2_1", "property": "Bader charges", "method": {"name": "r²SCAN, with Bader's analysis of the density", "program": "our DFT code", "known_error": "In our tests on over 100 crystals, our DFT code's and VASP's mean charges of an element differed by 0.01 e in the median, and by about 0.3 e at most, in perchlorates, where our DFT code's match a calculation with all the electrons."}, "notes": ["A Bader charge is not an oxidation state: in a salt it's usually smaller, and in an alloy it also counts how the atoms share the space.", "Our own script averages the atoms' charges, and gives any maximum of the density on a bond between two like atoms of a non-metal or metalloid to those atoms.", "Electrons between the atoms, as in an electride, count as an atom's unless the density has a maximum there."], "caution": "Some of these results are doubtful; see the notes after them.", "structure": {"cell": {"a": 5.789, "b": 6.675, "c": 5.332}, "sites": [["Sc", "4a", 0.0813, 0.1229, 0], ["Sc", "4a", 0.084, 0.6264, 0.0225], ["H", "4a", 0.0822, 0.6214, 0.4099]], "relaxed_in": "r²SCAN", "starting_structure": "a calculated one from the Alexandria database"}, "values": {"mean_charges_e": {"Sc": null, "H": -1.07}, "mean_basin_volumes_Å3": {"Sc": 18.4, "H": 9.7}, "electrons_outside_the_atoms_per_formula_unit": null}, "ground_state": {"method": "r²SCAN", "program": "our DFT code", "energy_above_hull_meV_per_atom": 14, "magnetic_order": "ferromagnetic", "kind_of_order_is_decided_in_this_method": false}, "notes_on_the_results": {"notes": ["The density has maxima away from the nuclei, whose 0.58 electrons per formula unit belong to no atom.", "Some are so faint that a small change of the density could remove them. Sc has +0.83 e with them and about +0.53 without, so its charge is not settled.", "The basins leave out 10% of the cell, where the density is under 0.001 electrons per bohr³ or belongs to no atom.", "The remaining notes are on the crystal's structure and ground state.", "The magnetic order is undecided, since the lowest states are too close to rank with confidence. DFT often gives a metal weak moments that the real one lacks, so this one's may not be real."]}, "run_times": {"this_property": ["Our DFT code, r²SCAN single point with Bader charges (12 atoms, 420 k-points, spin-polarised): 51 s on 16 vCPUs (Intel Xeon)."]}}